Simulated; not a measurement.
{"subject": "Segregation of Cu in place of Si to the coincidence interface of Si-terminated NiSi2(111) with Ti-terminated TiN(111)", "series": ["Guests in place of Si at the coincidence interface of Si-terminated NiSi2(111) with Ti-terminated TiN(111), in which the guest changes", "Cu in place of Si at the interfaces of NiSi2 (fluorite), in which the other material or the faces that meet changes"], "method": "Plane-wave PAW r²SCAN, at a cutoff of 510 eV, with no spin–orbit coupling, zero-point energy or entropy. The periodic cell has 189 sites and one guest for every 0.88 nm² of the interface, 10.1 Å from its images. Its size is fixed, and its second interface, whose atoms are held, is 16.0 Å away across the NiSi2. The learned potential PET-MAD proposed forms at the interface from 47 starts. r²SCAN relaxed 7 of those forms, mostly the likeliest to be lowest. The perfect crystal, in a cell of 96 sites, was searched likewise. Throughout, the perfect crystal included, the guest replaces one Si atom. It may prefer another sort of site, which isn't compared here. A guest beside a vacancy wasn't tried, and a large one may lie lower there. Nor was it tried on the sites of the TiN or inside that, where it may lie lower. Relaxations ran to 0.015 eV/Å, looser than the program's default, on 4 k-points with a Gaussian smearing of 0.25 eV. Each energy is a single point on 27 k-points, at a smearing of 0.15 eV, with a search for lower electronic states, extrapolated to no smearing. In those the program solves a few k-points and interpolates to the rest, which isn't its default, and the search's trials take a coarser mesh. The other cells' meshes are about as dense. The other methods are such single points on r²SCAN's lowest structures, scaled to their own volume of NiSi2: PBEsol (480 eV, lengths × 1.0007) and RPBE (480 eV, lengths × 1.0174). Neighbours are an element's atoms up to 1.25 times as far as its nearest. A segregation energy is a form's energy less that of the guest's lowest form in the perfect crystal, so a negative one means that the interface binds it. Whether the guest would dissolve or precipitate isn't tested.", "known_errors": "In our tests on 6 cases at interfaces, twice the area moved the lowest segregation energy by 0.04 eV on average (8% of the mean size, and at most 0.11 eV), and the change in the work of separation by 0.07 eV on average (8% of the mean size, and at most 0.18 eV). Harder searches on other potentials found a form over 0.05 eV lower, in the bulk or at the interface, in none of 20 random cases, and on the faces in 4 of 20. None of those tests had a compound wire or SiO2. ", "lab_check": "Too few measurements could be compared to pass or fail our segregation energies at interfaces. Against the only one, a loosely measured enthalpy at Al's interface with Al₂O₃, r²SCAN bound the guest too weakly, by 57% of the measured size.", "clean_interface": {"method": "r²SCAN", "surface_cells_of_wire_and_partner": [7, 12], "angle_between_their_shortest_lattice_vectors_deg": 10.9, "wire_strain_percent": 0, "partner_principal_strains_percent": [-2.8, -2.8], "wire_thickness_A": 16.0, "partner_thickness_A": 9.5, "wire_atoms_in_a_full_layer": 21, "wire_atoms_added_at_the_interface": 0, "wires_outer_layers": [{"atoms": 21, "spacing_from_the_partners_first_layer_A": 2.79}], "pairs_across_the_interface": {"Ni-N": {"shortest_A": 3.99}, "Ni-Ti": {"shortest_A": 2.99, "within_3.41_A": {"pairs_per_nm2": 13.7, "mean_A": 3.09}}, "Si-N": {"shortest_A": 3.36}, "Si-Ti": {"shortest_A": 2.43, "within_3.25_A": {"pairs_per_nm2": 27.3, "mean_A": 2.75}}}, "a_layer_of_the_wire": "It has 3 planes, over which its values are means. The outermost plane is 2.09 Å from the partner's first layer.", "work_of_separation_J_m2": 3.46, "work_of_adhesion_against_a_perfect_face_J_m2": 3.46, "work_of_parting_one_layer_within_the_wire_J_m2": 2.17, "found_by": "learned potentials' searches over translations and the number of the wire's formula units, with the lowest forms relaxed in r²SCAN. The orientation and termination were chosen, and the interface was kept sharp."}, "in_the_perfect_crystal": [{"form": "in place of Si", "r²SCAN": {"site_without_the_guest": {"neighbours": "4 Ni at a mean 2.33 Å and 6 Si at a mean 2.69 Å", "Voronoi_volume_A3": 14.0}, "guest_to_neighbours_A": {"Ni": [2.46, 2.46, 2.46, 2.46], "Si": [2.6, 2.6, 2.6, 2.6, 2.6, 2.61]}, "guest_Voronoi_volume_A3": 13.9, "largest_move_of_the_host_A": 0.13, "guest_Bader_charge_e": 0.09}}], "at_the_interface": [{"form": "in place of Si, 2.6 Å from the plane", "such_places_per_nm2": 3.41, "r²SCAN": {"site_without_the_guest": {"neighbours": "4 Ni at a mean 2.33 Å and 6 Si at a mean 2.69 Å", "Voronoi_volume_A3": 13.8}, "guest_to_neighbours_A": {"Ni": [2.47, 2.47, 2.47, 2.5], "Si": [2.53, 2.53, 2.55, 2.58, 2.59, 2.68]}, "guest_Voronoi_volume_A3": 13.6, "largest_move_of_the_host_A": 0.19, "guest_Bader_charge_e": 0.05, "segregation_energy_eV": 0.49}}, {"form": "in place of Si, 2.7 Å from the plane (the tightest site)", "such_places_per_nm2": 3.41, "r²SCAN": {"site_without_the_guest": {"neighbours": "4 Ni at a mean 2.33 Å and 6 Si at a mean 2.66 Å", "Voronoi_volume_A3": 13.6}, "guest_to_neighbours_A": {"Si": [2.34, 2.46, 2.55, 2.68, 2.72, 2.73], "Ni": [2.43, 2.44, 2.53, 2.55]}, "guest_Voronoi_volume_A3": 13.7, "largest_move_of_the_host_A": 0.28, "guest_Bader_charge_e": 0.04, "segregation_energy_eV": 0.57}}, {"form": "in place of Si, 1.0 Å from the plane", "such_places_per_nm2": 1.14, "r²SCAN": {"site_without_the_guest": {"neighbours": "3 Ni at a mean 2.35 Å, 3 Si at a mean 2.48 Å and 3 Ti at a mean 2.69 Å", "Voronoi_volume_A3": 13.8}, "guest_to_neighbours_A": {"Si": [2.41, 2.41, 2.41], "Ni": [2.42, 2.42, 2.42], "Ti": [2.72, 2.72, 2.72]}, "guest_Voronoi_volume_A3": 14.1, "largest_move_of_the_host_A": 0.09, "guest_Bader_charge_e": -0.36, "segregation_energy_eV": 0.88}}, {"form": "in place of Si, 1.1 Å from the plane", "such_places_per_nm2": 3.41, "r²SCAN": {"site_without_the_guest": {"neighbours": "3 Ni at a mean 2.36 Å, 2 Ti at a mean 2.62 Å and 3 Si at a mean 2.56 Å", "Voronoi_volume_A3": 14.3}, "guest_to_neighbours_A": {"Ni": [2.3, 2.49, 2.5], "Si": [2.35, 2.38, 2.51], "Ti": [2.43]}, "guest_Voronoi_volume_A3": 14.3, "largest_move_of_the_host_A": 0.27, "guest_Bader_charge_e": -0.44, "segregation_energy_eV": 0.98}}, {"form": "in place of Si, 1.1 Å from the plane", "such_places_per_nm2": 3.41, "r²SCAN": {"site_without_the_guest": {"neighbours": "3 Ni at a mean 2.31 Å, 3 Ti at a mean 2.76 Å and 3 Si at a mean 2.67 Å", "Voronoi_volume_A3": 14.0}, "guest_to_neighbours_A": {"Ni": [2.37, 2.39, 2.4], "Si": [2.49, 2.55, 2.55], "Ti": [2.54, 2.65, 2.99]}, "guest_Voronoi_volume_A3": 13.7, "largest_move_of_the_host_A": 0.2, "guest_Bader_charge_e": -0.54, "segregation_energy_eV": 1.36}}, {"form": "in place of Si, 1.1 Å from the plane (the roomiest site)", "such_places_per_nm2": 1.14, "r²SCAN": {"site_without_the_guest": {"neighbours": "3 Ni at a mean 2.34 Å, 3 Ti at a mean 2.68 Å and 3 Si at a mean 2.74 Å", "Voronoi_volume_A3": 14.9}, "guest_to_neighbours_A": {"Ni": [2.46, 2.46, 2.46], "Si": [2.61, 2.61, 2.62], "Ti": [2.69, 2.69, 2.69]}, "guest_Voronoi_volume_A3": 15.1, "largest_move_of_the_host_A": 0.14, "guest_Bader_charge_e": -0.58, "segregation_energy_eV": 2.0}}], "lowest_form": {"segregation_energy_eV": {"r²SCAN": 0.49, "PBEsol": 0.38, "RPBE": 0.27}, "agreement": "The methods agree on the sign. In r²SCAN, PBEsol and RPBE the guest prefers the bulk. They span 0.22 eV, or 45% of the largest."}, "cohesion": {"method": "The cell is parted between its two materials by 13 Å of vacuum, with a dipole correction, and relaxed. The change in the work of separation is the guest's energy on the faces less that in its lowest form at the interface (Rice and Wang's measure), so a positive one strengthens it and a negative one embrittles it. This is ideal brittle parting, with no plasticity, and it matters only as far as the guest gathers there. r²SCAN relaxed 2 of the potential's forms on the faces. The two materials stay joined at the cell's second interface.", "lab_check": "This sort missed its lab check, of the sign of a guest's effect on adhesion. With the guest in the lowest form that counted on either face, r²SCAN (in some cases r²SCAN+rVV10) had the right sign in 12 of 13 cases where it lowers a measured adhesion, and in 6 of 11 where it raises one (3 of 11 before we found values on oxides' faces unsound, and stopped counting them). With the guest kept on the wire's face those were 9 of 13 and 9 of 11. Most of the measurements are loose, and a bare face can be far more reactive than a real one.", "doubts": ["Some of these results are doubtful; see the notes after them."], "with_the_guest_on_the_face_of_the_wire": {"form": "in place of Si, 1.5 Å beneath the outermost plane of the face of NiSi2", "r²SCAN": {"site_without_the_guest": {"neighbours": "4 Ni at a mean 2.33 Å and 6 Si at a mean 2.66 Å", "Voronoi_volume_A3": 13.7}, "guest_to_neighbours_A": {"Ni": [2.44, 2.47, 2.47, 2.47], "Si": [2.52, 2.52, 2.52, 2.54, 2.54, 2.55]}, "guest_Voronoi_volume_A3": 13.2, "largest_move_of_the_host_A": 0.19, "guest_Bader_charge_e": 0.03, "change_in_work_function_eV": 0.1, "segregation_energy_eV": 0.6}, "change_in_work_of_separation_eV_per_guest": {"r²SCAN": 0.11, "PBEsol": 0.02, "RPBE": 0.05}, "at_this_coverage": {"r²SCAN": {"J_m2": 0.02, "percent_of_the_clean_work": 0.6}}, "agreement": "In r²SCAN it raises the work of this parting, which may not be the easiest. In PBEsol and RPBE the value is within 0.05 eV of zero. They span 0.09 eV, or 82% of the largest."}, "with_the_guest_on_the_face_of_the_other_material": "No form there counted, so there's no value, though that parting may be the easier one.", "notes_on_the_results": {"doubts": ["In r²SCAN, PBEsol and RPBE, on the faces, the cell without the guest is magnetic, and the guest can change its moments.", "The clean NiSi2 parts more easily within itself, so this isn't where the joint would break, and its own atoms may also gain by staying on the other face."]}}, "structure": {"about": "The lowest form at the interface, relaxed in r²SCAN, in Å, from the guest outwards. The interface is normal to z.", "cell": [[9.52, 3.298, 0.0], [-7.616, 6.596, 0.0], [0.0, 0.0, 25.485]], "atoms": "Cu 0.00 0.00 0.00; Ni -0.01 -0.01 -2.47; Ni -2.08 -1.16 0.65; Ni 1.91 -1.16 1.05; Ni -0.01 2.30 0.98; Si 0.00 2.09 -1.43; Si -1.83 1.00 1.43; Si 1.79 -1.19 -1.37; Si -0.26 -2.13 1.44; Si 1.86 1.07 1.45; Si -1.86 -1.09 -1.59; Ti -0.25 0.49 3.46; Si 3.72 -0.09 -0.07; Si 1.87 3.28 0.02; Si -1.90 3.26 0.00; Si 1.89 1.05 -3.14; Si -1.85 -3.34 -0.05; Si -1.92 1.08 -3.14; Si -3.85 0.00 -0.06; Si 0.03 -2.22 -3.14; Si 1.92 -3.38 1.60; Ni 3.77 2.08 0.59; Ti 0.70 -2.28 3.69; Ni 1.87 3.25 -2.33; Ni -1.88 3.24 -2.34; Ni -3.73 2.19 0.93; Ti 2.57 -0.10 3.62; Ni 3.75 -0.06 -2.38; Ti -2.17 -1.70 3.53; Ni -1.84 -3.34 -2.37; Ni -3.82 0.02 -2.37; Ni 1.89 -3.33 -2.38; Ni 0.01 -4.50 0.97; Si 0.09 -4.41 -1.41; Si 3.80 2.15 -1.65; Si -3.87 2.23 -1.44; Ti 1.58 2.67 3.53; Si 4.01 -2.00 1.50; Si -3.87 -2.26 1.49; Si 0.00 -0.03 -4.72; Si -0.13 4.47 1.53; Ti -3.16 1.03 3.61; Ti -1.23 3.16 3.54; N -0.61 -1.15 4.76; N 1.30 1.03 4.76; N -1.55 1.54 4.76; Si 0.02 4.35 -3.10; Si -3.80 -2.23 -3.07; Si 3.79 -2.26 -3.10; N 2.27 -1.72 4.83; Si -5.56 0.77 1.50; Ti 3.50 -2.87 3.70; Ni 5.74 -1.07 0.52; N -3.48 -0.64 4.71; Ti -1.22 -4.46 3.67; Ni -1.93 1.05 -5.50; Ni 1.93 1.05 -5.50; Ni 0.02 -2.23 -5.51; Si 1.89 3.24 -4.66; Si -1.89 3.24 -4.66; Si 3.80 -0.07 -4.68; Si -1.86 -3.33 -4.67; Si -3.82 -0.02 -4.67; Si 1.90 -3.34 -4.67; Si 5.71 -1.12 -1.70; N 0.33 3.76 4.77; Ti 0.97 -0.61 6.00; N 0.33 -3.90 4.85; Ti -1.88 -0.08 5.97; N 4.17 0.46 4.71; N -2.52 -3.36 4.72; Ti -5.11 -1.17 3.55; Ti 0.03 2.12 5.99; Ti 5.44 -0.69 3.52; Si 0.00 2.15 -6.19; Si -5.75 1.08 -3.11; Si -1.91 -1.16 -6.24; Si 1.94 -1.16 -6.27; Ti -0.95 -2.82 6.01; Ti 2.89 1.57 5.98; N -4.42 2.09 4.83; Ni -3.80 -2.25 -5.39; Ni 0.01 4.37 -5.46; Ni 3.83 -2.27 -5.47; Ti -2.82 2.66 6.01; Ti 1.93 -3.37 6.03; Ti 3.85 -1.16 6.00; Ti -6.03 1.61 3.72; N -0.29 0.48 7.27; N 5.13 -2.30 4.77; Ti -3.78 -2.28 5.95; Si 3.84 2.15 -6.24; N 0.65 -2.26 7.26; Ti -4.73 0.45 6.00; Si -3.84 2.14 -6.27; Si 0.01 -4.43 -6.28; N 2.57 -0.06 7.27; N -2.21 -1.72 7.27; N 1.60 2.66 7.28; N -6.35 -0.09 4.78; N -3.13 1.00 7.27; Ni -5.74 1.05 -5.47; N -1.24 3.21 7.28; Si -1.92 1.03 -7.81; Si 1.94 1.03 -7.81; Si 0.03 -2.25 -7.83; Si 5.72 -1.14 -6.23; N 3.54 -2.82 7.27; N -1.27 -4.48 7.27; Ti -0.62 -1.15 8.55; Ni 0.01 2.14 -8.47; Ti 1.29 1.03 8.58; Ti -1.55 1.57 8.58; Ni -1.92 -1.19 -8.58; Si -3.79 -2.26 -7.75; Ni 1.96 -1.18 -8.62; N -5.05 -1.19 7.27; Si 0.02 4.36 -7.80; Ti 2.25 -1.71 8.50; Si 3.83 -2.28 -7.81; N 5.43 -0.62 7.27; Ti 6.68 -1.73 5.99; Ti -3.46 -0.63 8.56; Si 0.01 -0.06 -9.27; Ti 0.32 -3.93 8.50; Ti 0.34 3.76 8.58; Ti 4.15 0.48 8.56; Ti -2.52 -3.38 8.56; N -6.01 1.55 7.27; Ni 3.86 2.13 -8.58; Ni -3.84 2.12 -8.63; Ni 0.02 -4.42 -8.63; Si -5.72 1.04 -7.81; Ti -7.60 1.01 6.02; Ti -4.40 2.11 8.50; N 1.00 -0.61 9.78; N -1.87 -0.08 9.82; Si -1.89 3.23 -9.27; Si 1.91 3.23 -9.27; N 0.02 2.12 9.86; Si -3.78 -0.06 -9.42; Si 3.82 -0.06 -9.42; N -0.93 -2.80 9.74; Si -1.89 -3.37 -9.42; Ti 5.13 -2.28 8.55; Si 1.92 -3.36 -9.53; N 2.88 1.58 9.82; Ni 5.72 -1.13 -8.57; N 1.93 -3.37 9.65; N -2.83 2.64 9.78; N 3.86 -1.18 9.74; Ti -6.34 -0.10 8.55; N -3.78 -2.27 9.79; N -4.76 0.46 9.74; Si 0.02 2.12 -10.80; Ti -0.25 0.45 11.03; Ti 0.70 -2.29 10.79; Si -1.89 -1.19 -10.92; Ti 2.63 -0.06 10.93; Si 1.94 -1.18 -11.01; Ti -2.20 -1.76 11.04; Ti -3.17 0.96 10.93; Ti 1.61 2.73 11.03; Ni -0.01 -0.06 -11.51; Ti -1.29 3.20 11.03; Ti 3.48 -2.85 10.79; Si 3.85 2.12 -10.92; Si -3.80 2.12 -11.01; Ti -1.29 -4.42 10.93; Si 0.03 -4.46 -11.01; N 6.68 -1.72 9.82; Ni 1.93 3.19 -11.51; Ni -1.85 3.24 -11.51; Ti -5.02 -1.16 11.04; Ti 5.39 -0.61 11.04; Ni -3.72 -0.09 -11.77; Ni 3.81 -0.02 -11.77; Si 5.72 -1.15 -10.92; Ni -1.92 -3.42 -11.77; N -7.62 1.04 9.78; Ti -6.01 1.61 10.79; Ni 1.93 -3.37 -11.97; Si 1.77 1.08 -12.44; Si -1.75 1.14 -12.44; Si -0.11 -2.19 -12.43; Si 0.06 4.16 -12.44; Si -3.78 -2.27 -12.39; Si 3.97 -2.20 -12.43; Si -5.69 0.87 -12.43"}, "run_times": ["relaxations with the learned potential PET-MAD, which propose the guest's sites, 3 runs (96 to 189 atoms): 94 to 511 s each on 16 vCPUs (AMD EPYC).", "r²SCAN relaxation, 12 runs (96 to 189 atoms): 85 to 965 s each on 8 vCPUs (AMD EPYC, Intel Xeon).", "r²SCAN single point, with a search for lower electronic states, in the DFT code, 2 runs (96 atoms): 370 to 442 s each on 8 vCPUs (AMD EPYC).", "PBEsol stresses of the perfect crystal, for its lattice, in the DFT code (3 atoms): 6 s on 16 vCPUs (AMD EPYC).", "PBEsol single point, with a search for lower electronic states, in the DFT code, 2 runs (96 atoms): 231 s each on 8 vCPUs (AMD EPYC).", "RPBE stresses of the perfect crystal, for its lattice, in the DFT code (3 atoms): 6 s on 16 vCPUs (AMD EPYC).", "RPBE single point, with a search for lower electronic states, in the DFT code, 2 runs (96 atoms): 277 to 322 s each on 8 vCPUs (AMD EPYC, Intel Xeon).", "r²SCAN single point, with a search for lower electronic states, in the DFT code, 7 runs (189 atoms): 1,041 to 1,685 s each on 16 vCPUs (AMD EPYC, Intel Xeon).", "PBEsol single point, with a search for lower electronic states, in the DFT code, 2 runs (189 atoms): 42 to 74 s each on one H100.", "PBEsol single point, with a search for lower electronic states, in the DFT code, 2 runs (189 atoms): 32 to 86 s each on one H200.", "RPBE single point, with a search for lower electronic states, in the DFT code, 2 runs (189 atoms): 34 to 136 s each on one H100.", "RPBE single point, with a search for lower electronic states, in the DFT code, 2 runs (189 atoms): 36 to 84 s each on one H200.", "r²SCAN relaxation (189 atoms): 30 s on one H200.", "r²SCAN relaxation, 2 runs (189 atoms): 28 to 31 s each on one H100.", "r²SCAN relaxation (189 atoms): 785 s on 16 vCPUs (AMD EPYC).", "r²SCAN single point, with a search for lower electronic states, in the DFT code (189 atoms): 219 s on one H200.", "r²SCAN single point, with a search for lower electronic states, in the DFT code (189 atoms): 173 s on one H100."]}